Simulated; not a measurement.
{"film": "amorphous ZrSiO₄", "guest": "Sb", "charge": "+3", "method": "Plane-wave PAW DFT in our DFT code, at Γ, in fixed periodic cells with one added atom of the guest. Many starts were proposed by a learned potential, and r²SCAN found every structure here, with a cutoff of 330 eV, coarse grids and a held total spin. Energies are single points at those structures, with a free spin and the program's search for lower electronic states, in r²SCAN, r²SCAN+rVV10 and PBEsol at 570 eV, and in HSE06 and DD-PBE0 at 510 eV. (The cutoffs are smooth, and the program's warnings quote their upper ends, 10% higher.) Another method may prefer another site, spin or path than r²SCAN's. DD-PBE0 is PBE0 with 1/ε∞ of exact exchange, here 0.3. A full shell with a wide gap was tested for a magnetic state only in r²SCAN. There is no spin–orbit coupling, and no thermal or zero-point term. A cell's highest filled and lowest empty Kohn–Sham levels are given where they lie at the guest, shifted for its images, which can put them outside the gap.", "cells": "The film is modelled by 6 periodic cells, with no surface, which were chosen from 8 for a low energy, a wide gap and few dangling bonds. First the learned potential PET-MAD-S 1.6 quenched them from the melt at a median rate of about 70 K/ps, with springs to keep hot anions from pairing. r²SCAN, in an earlier build of our DFT code, then aged each by keeping whichever of over 100 local disturbances lowered it, and r²SCAN+rVV10 relaxed it to zero stress. This record uses 2 of them.", "check_against_measurements": "This film and charge haven't been checked. In the method's main check, which it missed, singly charged ions' barriers in SiO₂ and As₂Se₃ were about a quarter too low. Six looser comparisons were from 56% too low to 31% too high, and four disputed or doubtful measurements were missed by factors of 2 to 9.", "known_errors": "Cells' barriers scatter by a median 21% of their mean. A missed chain leaves a barrier too high, and a missed site too low. Searched twice as hard from another seed, 11 barriers under 2.8 eV moved by a mean of 7% (37% at worst). Higher ones are usually too high: 11 moved by a mean of 12% (39% at worst), mostly downwards. The RPA, at r²SCAN's structures, differed from 113 full shells' barriers by a mean of 4%, and VASP's r²SCAN from 14 barriers by 1%. In cells four times as large, 9 barriers at charge +1 moved by a mean of 1.4%, and 3 other saddles weren't found again. Real films have rarer and deeper traps, and other defects, than a few small cells do.", "film_alone": {"atoms_in_a_cell": {"O": 72, "Si": 18, "Zr": 18}, "density_g_per_cm3": 3.84, "r²SCAN_permittivity_at_Γ_as_a_median_of_three_cells": {"static": 10.43, "optical": 3.29}, "gap_at_Γ_eV": {"r²SCAN": 4.34, "r²SCAN+rVV10": 4.32, "PBEsol": 3.81, "HSE06": 5.51, "DD-PBE0": 6.78}}, "definitions": "A cell's barrier is the highest top on the lowest chain of hops found that takes the guest from its lowest site to a site at least 10 Å away, and counts from the lowest site. The search, in r²SCAN, pulled the guest from the low sites in many directions, ran elastic bands between some of them, converged the saddles that mattered, and relaxed to both sides of each. The other methods were run only at the first site and r²SCAN's one or two highest tops, so they can miss their own highest. It's that atom's own barrier, with no field and no other defect. The charge is the whole cell's, and the barrier has no correction for its images. The film's strain energy is that of its atoms as they stand, with the guest taken away, over the untouched film. Its lasting change compares the last site with the first, each emptied and relaxed. Two of the film's atoms count as bonded up to 0.33 Å over their covalent radii's sum, unless both are Si, Ge, B or P and they share two or more N, O or C neighbours. A bond is listed as broken or made only if their distance also changes by over 0.5 Å, and a metal's contacts with metals, Si or Ge aren't listed.", "this_charge's_mean_energy_over_the_stablest_at_mid-gap_eV": {"r²SCAN": 0.0, "HSE06": 0.0}, "methods_spread_percent_of_r²SCAN's": 12, "methods_agree_on_the_cells'_order": true, "rates": {"about": "log₁₀ of the rate a second of such a move, from each method's mean barrier, with an assumed prefactor of 10¹³ a second, no field, and the film and the charge unchanged. An error of 0.2 eV is 1.5 powers of ten at 400 °C.", "100 °C": {"r²SCAN": -27.5, "r²SCAN+rVV10": -27.8, "PBEsol": -23.1, "HSE06": -25.0, "DD-PBE0": -25.4, "r²SCAN's_slowest_and_fastest_cells": [-32.3, -22.7]}, "400 °C": {"r²SCAN": -9.5, "r²SCAN+rVV10": -9.6, "PBEsol": -7.0, "HSE06": -8.0, "DD-PBE0": -8.3, "r²SCAN's_slowest_and_fastest_cells": [-12.1, -6.8]}}, "by_cell": {"cell 2": {"search": "14 paths that a learned potential proposed, 212 pulls and 5 bands met 154 sites and 51 converged saddles, in 10,121 force calls, of which the last 4,812 gained little or nothing.", "r²SCAN": {"lowest_site": {"film's_bonds_changed": {"made": {"Zr–O": 1}}, "neighbours_Å": "O 1.94, O 2.02, O 2.21", "guest's_Bader_charge_e": 2.04, "cell's_moment_μB": 0, "lowest_empty_level": {"over_the_film's_valence_edge_eV": 3.2, "share_on_the_guest": 0.37}, "film's_strain_energy_eV": 4.21}, "highest_top": {"distance_from_the_lowest_site_Å": 2.3, "film's_bonds_changed_since_then": {"broken": {"Zr–O": 1, "Si–O": 1}, "made": {"Zr–O": 1, "Si–O": 1}}, "neighbours_Å": "O 2.00, O 2.02, O 2.14, O 2.50, O 2.51", "guest's_Bader_charge_e": 2.06, "cell's_moment_μB": 0, "highest_filled_level": {"over_the_film's_valence_edge_eV": -0.86, "share_on_the_guest": 0.23}, "film's_strain_energy_eV": 5.85}, "hops": [{"top_eV": 2.54, "neighbours_at_the_top_Å": "O 1.98, O 2.13, O 2.19, O 2.46, O 2.56", "next_site_eV": 2.11, "neighbours_there_Å": "O 1.99, O 2.07, O 2.23, O 2.39, O 2.54", "guest_moves_Å": 1.1, "film's_largest_move_Å": 1.1}, {"top_eV": 3.35, "neighbours_at_the_top_Å": "O 2.00, O 2.02, O 2.14, O 2.50, O 2.51", "next_site_eV": 0.97, "guest_moves_Å": 3.0, "film's_largest_move_Å": 1.0, "lesser_sites_passed": 3}, {"top_eV": 2.53, "neighbours_at_the_top_Å": "O 1.97, O 2.09, O 2.10", "next_site_eV": 1.04, "guest_moves_Å": 2.5, "film's_largest_move_Å": 1.5, "lesser_sites_passed": 3}, {"top_eV": 2.6, "neighbours_at_the_top_Å": "O 1.93, O 2.06, O 2.27", "next_site_eV": 1.18, "neighbours_there_Å": "O 2.01, O 2.20, O 2.25, O 2.36, O 2.38", "guest_moves_Å": 2.9, "film's_largest_move_Å": 2.1, "lesser_sites_passed": 3}, {"top_eV": 1.81, "neighbours_at_the_top_Å": "O 2.04, O 2.14, O 2.14", "next_site_eV": 0.12, "neighbours_there_Å": "O 1.94, O 2.17, O 2.20, O 2.65", "guest_moves_Å": 2.7, "film's_largest_move_Å": 1.3, "lesser_sites_passed": 1}, {"top_eV": 1.47, "neighbours_at_the_top_Å": "O 1.90, O 2.14, O 2.18", "next_site_eV": 0.69, "guest_moves_Å": 2.2, "film's_largest_move_Å": 0.7}], "film's_bonds_changed_at_the_end": {"broken": {"Zr–O": 1}}, "lasting_change_in_the_film_eV": 0.0}}}, "doubts": ["Some of these results are doubtful; see the notes after them."], "notes_on_the_results": {"doubts": ["In cell 1 the guest leaves the film damaged, so a lower way probably exists, which may be a collective one.", "In the single step over the highest top in cell 1, one of the film's atoms moves 1.8 Å, and the guest only 0.3 Å. That may be what frees the guest, or a lower chain may avoid it."]}, "run_times": ["further relaxations at one charge, in r²SCAN at the searches' cutoff, in our DFT code, 2 runs (109 atoms): 81 to 95 s each on one H100.", "a stretch of the search for hops, in r²SCAN at the searches' cutoff, in our DFT code, 7 runs (109 atoms): 360 to 1,071 s each on one H100.", "searches for saddles and their ends with a learned potential, and not DFT, 6 runs (109 atoms): 209 to 744 s each on one shared H100.", "saddles from proposed paths, in r²SCAN at the searches' cutoff, in our DFT code, 3 runs (109 atoms): 110 to 307 s each on one H100.", "bands that could complete a lower chain, in r²SCAN at the searches' cutoff, in our DFT code (109 atoms): 27 s on one H100.", "relaxations of the film with the guest taken out, in r²SCAN at the searches' cutoff, in our DFT code, 3 runs (108 atoms): 161 to 392 s each on 4 vCPUs (AMD EPYC 9755).", "single points in r²SCAN, with the search for lower states, in our DFT code, 9 runs (108 to 109 atoms): 75 to 817 s each on 8 vCPUs (AMD EPYC 9755).", "single points in r²SCAN, then r²SCAN+rVV10, then PBEsol, with the search for lower states, in our DFT code, 5 runs (109 atoms): 136 to 180 s each on 8 vCPUs (AMD EPYC 9755).", "single points in HSE06, then DD-PBE0, with the search for lower states, in our DFT code, 5 runs (109 atoms): 17 to 29 s each on one H100."]}